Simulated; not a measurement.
{"formula": "La8Ir5Pd", "space_group": "I-4", "property": "Bader charges", "method": {"name": "r²SCAN, with Bader's analysis of the density", "program": "our DFT code", "known_error": "In our tests on over 100 crystals, our DFT code's and VASP's mean charges of an element differed by 0.01 e in the median, and by about 0.3 e at most, in perchlorates, where our DFT code's match a calculation with all the electrons."}, "notes": ["A Bader charge is not an oxidation state: in a salt it's usually smaller, and in an alloy it also counts how the atoms share the space.", "Our own script averages the atoms' charges, and gives any maximum of the density on a bond between two like atoms of a non-metal or metalloid to those atoms.", "Electrons between the atoms, as in an electride, count as an atom's unless the density has a maximum there.", "The values leave out spin–orbit coupling."], "structure": {"cell": {"a": 9.062, "c": 8.955}, "sites": [["La", "8g", 0.0568, 0.3033, 0.9281], ["La", "8g", 0.0588, 0.1871, 0.3213], ["Ir", "2a", 0, 0, 0], ["Ir", "8g", 0.1296, 0.2478, 0.623], ["Pd", "2c", 0, 0.5, 0.25]], "relaxed_in": "r²SCAN", "starting_structure": "a calculated one from the Alexandria database"}, "values": {"mean_charges_e": {"La": 1.34, "Ir": -1.86, "Pd": -1.42}, "mean_basin_volumes_Å3": {"La": 22.6, "Ir": 31.5, "Pd": 29.6}}, "ground_state": {"method": "r²SCAN", "program": "our DFT code", "energy_above_hull_meV_per_atom": 0, "magnetic_order": "none"}, "run_times": {"this_property": ["Our DFT code, r²SCAN single point with Bader charges (14 atoms, 256 k-points): 27 s on 16 vCPUs (AMD EPYC)."]}}